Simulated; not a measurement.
{"formula": "Li3NpBr8", "space_group": "C2/m", "property": "a calculation that gave no result", "of": {"calculation": "an absorption spectrum", "settings": {"gap": "HSE06", "wavelength": 589, "thickness": 500}}, "method": {"name": "an absorption spectrum, for the crystal as relaxed in r²SCAN+rVV10", "program": "dft"}, "notes": ["The remaining notes are on the crystal's structure and ground state.", "A partly filled 5f shell has several states in r²SCAN, and a calculation can end in one that is up to 0.1 eV per atom above the lowest, with another gap and another ranking of the magnetic orders.", "The ground state's moments on neptunium are the spins alone, without the orbital moments that spin–orbit coupling brings. The real moments on neptunium, and their order, may be quite different, or they may vanish.", "r²SCAN+rVV10 can choose the wrong magnetic order, or give one to a crystal that really has none."], "caution": "The crystal's structure or ground state is in some doubt; see the notes after the results.", "structure": {"cell": {"a": 13.651, "b": 7.89, "c": 7.684, "beta": 126.75}, "sites": [["Li", "2a", 0, 0, 0], ["Li", "4e", 0.25, 0.25, 0], ["Np", "2b", 0, 0.5, 0], ["Br", "4i", 0.233, 0, 0.1998], ["Br", "4i", 0.253, 0, 0.7424], ["Br", "8j", 0.0077, 0.2635, 0.2592]], "relaxed_in": "r²SCAN+rVV10", "starting_structure": "a calculated one from the Alexandria database"}, "ground_state": {"method": "r²SCAN+rVV10", "program": "dft", "energy_above_hull_meV_per_atom": 95, "magnetic_order": "ferrimagnetic"}, "notes_on_the_results": {"notes": ["The electrons settled in another state when the spectrum was calculated.", "The remaining notes are on the crystal's structure and ground state.", "The crystal's structure is within 0.1 Å of space group R-3m.", "Its opposed Np moments are equal, as in an antiferromagnet, and it counts as ferrimagnetic only because the cell that was calculated lacks the symmetry that relates their sites in the structure that is given.", "In its magnetic order, a distortion shifts atoms by up to 0.02 Å, which is averaged out in the structure that is given.", "In r²SCAN+rVV10, a gap as narrow as this crystal's is often half the real one, or less."]}, "run_times": {"this_calculation": ["r²SCAN+rVV10 single point with independent-particle optics (24 atoms, 64 k-points, 142 empty bands, k·p interpolation between the k-points, spin-polarised): 24 min on 16 vCPUs (AMD EPYC)."]}}